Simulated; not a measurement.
{"formula": "Pt6CuZn5", "space_group": "Immm", "property": "relaxed structure and formation energy", "method": {"name": "r²SCAN", "program": "our DFT code", "known_error": "On alloys and other crystals with few anions or none in our tests, it missed measured formation enthalpies by 0.05 eV per atom and volumes by 1.5% on average. Its competing phases and elements may have used any of our builds. Put on one zero, their energies agreed within 0.13 meV per atom in nine of ten, but about one magnetic run in fifty ended in another state."}, "notes": ["A learned potential took the relaxation's first steps, and DFT finished it. No distortion of lower symmetry was looked for, except any that an order of spins or orbitals brings, so the crystal may be unstable against one.", "The values with spin–orbit coupling rest on a further run, with no atom moved. All the others leave it out. In our tests on six compounds, our DFT code and VASP differed by 0.01 eV per atom on average in the coupling's effect on the formation energy.", "The hull is built from a list of measured and predicted phases of these elements, in the same method. Most of those were relaxed by a learned potential and then loosely by DFT, which in a few left the potential's cell as it was.", "In our tests the cohesive energies of 22 transition metals missed by 0.4 eV per atom on average, and a compound carries its elements' errors in proportion.", "The states at the Fermi level are averaged over about 0.1 eV.", "A label such as Pt1 counts that element's sites, in the structure's order.", "The formation energy is relative to fcc Pt, fcc Cu and hcp Zn.", "Our list of phases has no other structure of this formula, so none was compared."], "structure": {"cell": {"a": 4.03, "b": 6.901, "c": 12.093}, "sites": [["Pt", "4g", 0, 0.2525, 0], ["Pt", "8l", 0, 0.2489, 0.3333], ["Cu", "2b", 0, 0.5, 0.5], ["Zn", "2c", 0.5, 0.5, 0], ["Zn", "4i", 0, 0, 0.1627], ["Zn", "4j", 0.5, 0, 0.3323]], "relaxed_in": "r²SCAN", "before_relaxation": {"source": "a calculated one from the Alexandria database", "space_group": "Immm", "cell": {"a": 4.078, "b": 7.035, "c": 12.15}, "sites": [["Pt", "4g", 0, 0.2528, 0], ["Pt", "8l", 0, 0.2487, 0.3333], ["Cu", "2b", 0, 0.5, 0.5], ["Zn", "2c", 0.5, 0.5, 0], ["Zn", "4i", 0, 0, 0.1623], ["Zn", "4j", 0.5, 0, 0.3322]]}}, "values": {"formation_energy_eV_per_atom": -0.568, "energy_above_hull_meV_per_atom": 0, "cohesive_energy_eV_per_atom": 4.35, "band_gap_eV": 0.0, "states_at_fermi_level_per_eV_per_atom": 0.23, "unenhanced_sommerfeld_coefficient_mJ_per_K2_per_mol_of_atoms": 0.55, "density_g_per_cm3": 15.41, "volume_Å3_per_atom": 14.01, "magnetic_order": "none", "formation_energy_with_spin_orbit_eV_per_atom": -0.536, "band_gap_with_spin_orbit_eV": 0.0, "states_at_fermi_level_with_spin_orbit_per_eV_per_atom": 0.24, "dimensions_of_bonding": 3, "is_polar": false, "nearest_neighbours_Å": {"Pt–Zn": 2.63, "Pt–Cu": 2.66}, "neighbours": {"Pt1": "6 Zn (2 at 2.63, 2 at 2.64 and 2 at 2.65 Å), 2 Cu at 2.66 Å and 4 Pt at 2.85 Å [cuboctahedron]", "Pt2": "7 Zn (4 at 2.65, 2 at 2.66 and 1 at 2.68 Å), 1 Cu at 2.66 Å and 4 Pt at 2.85 Å [cuboctahedron]", "Cu": "8 Pt at 2.66 Å and 4 Zn at 2.82 Å [cuboctahedron]", "Zn1": "8 Pt (4 at 2.64 and 4 at 2.65 Å) and 4 Zn at 2.86 Å [cuboctahedron]", "Zn2": "8 Pt (2 at 2.63, 4 at 2.66 and 2 at 2.68 Å), 2 Cu at 2.82 Å and 2 Zn at 2.88 Å [cuboctahedron]", "Zn3": "8 Pt at 2.65 Å and 4 Zn (2 at 2.86 and 2 at 2.88 Å) [cuboctahedron]"}, "lowest_mixture_of_other_formulas": [{"formula": "Pt4CuZn3", "space_group": "I4/mmm", "share_of_atoms": 0.667, "formation_energy_eV_per_atom": -0.532, "structure_is_from": "Alexandria"}, {"formula": "PtZn", "space_group": "P4/mmm", "share_of_atoms": 0.333, "formation_energy_eV_per_atom": -0.632, "structure_is_from": "the Materials Project"}], "energy_above_that_mixture_meV_per_atom": -3}, "notes_on_the_results": {"notes": ["The relaxed crystal is itself among the listed phases, one from Alexandria.", "No lower state came from starting with parallel spins."]}, "run_times": {"relaxation_and_ground_state": ["The learned potential PET-MAD, first guess at the structure, which DFT may not use (12 atoms): 13 s on 4 vCPUs (Intel Xeon).", "Our DFT code, r²SCAN single point, 5 runs (12 atoms): from 12 s (192 k-points, light settings) to 24 s (480 k-points) on 4 vCPUs (AMD EPYC), summing to 90 s.", "Our DFT code, r²SCAN relaxation, 2 runs (12 atoms, 5 steps): 13 s (243 k-points) and 16 s (480 k-points) on 16 vCPUs (AMD EPYC).", "Our DFT code, r²SCAN single point with band energies (12 atoms, 300 k-points, bands at 233 k-points): 18 s on 16 vCPUs (AMD EPYC).", "Our DFT code, r²SCAN single point with density of states (12 atoms, 135 k-points, 1,080-point k-mesh for the density of states): 14 s on 16 vCPUs (AMD EPYC).", "Our DFT code, r²SCAN+SOC single point with density of states (12 atoms, 135 k-points, 1,080-point k-mesh for the density of states): 40 s on 16 vCPUs (AMD EPYC).", "Together these used 34 vCPU-minutes."]}}